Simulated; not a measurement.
{"material": "amorphous La₈₀Zr₁₃Hf₇ oxide", "nominal_atomic_percent": {"Hf": 2.69, "La": 30.77, "O": 61.54, "Zr": 5.0}, "how_its_cells_were_made": "The learned potential PET-MAD-S 1.6 cooled 6 melts of about 100 atoms (starting temperature 3700 to 4100 K) at 86 to 270 K/ps, with its pressure corrected to DFT's, to 45% of their starting temperature, and then to 300 K in a few ps. VASP, in r²SCAN+rVV10 without spin, then relaxed each glass's atoms and volume at 0 K. Springs kept the hot anions from pairing. So fast a quench leaves more disorder than a real glass has, and the composition may really crystallise or unmix.", "cell": "Number 5 of 6. One cell's values scatter about the glass's.", "atoms_in_the_cell": {"Hf": 2, "La": 32, "O": 62, "Zr": 5}, "structure": {"method": "A learned potential's quench, last relaxed in r²SCAN+rVV10 by our DFT code.", "cubic_cell_side_angstrom": 11.762, "positions_angstrom": {"Hf": [[7.91, 6.91, 2.29], [6.31, 0.42, 7.5]], "La": [[2.47, 2.09, 0.69], [10.58, 5.84, 8.22], [5.19, 3.1, 10.27], [5.05, 11.57, 1.22], [5.26, 6.5, 4.49], [11.68, 2.56, 9.61], [5.95, 3.57, 1.99], [0.41, 10.86, 6.74], [9.32, 8.53, 5.89], [9.14, 8.25, 10.53], [2.68, 5.59, 8.89], [5.64, 9.74, 10.14], [10.7, 2.64, 2.03], [0.3, 5.7, 11.75], [11.16, 8.16, 2.39], [9.82, 5.13, 4.19], [3.97, 0.78, 4.5], [0.32, 2.79, 5.88], [8.43, 10.49, 1.8], [6.48, 6.61, 8.23], [3.71, 3.67, 6.52], [9.0, 0.49, 4.87], [4.78, 6.57, 11.76], [2.8, 0.64, 9.03], [6.91, 3.53, 5.41], [4.1, 9.4, 6.76], [1.13, 7.15, 5.64], [8.12, 1.31, 11.35], [11.51, 11.05, 0.24], [3.17, 8.55, 2.56], [2.29, 4.63, 3.2], [1.39, 8.74, 9.79]], "O": [[10.61, 3.52, 11.59], [7.85, 4.52, 7.31], [0.01, 3.92, 3.86], [7.36, 5.41, 3.71], [11.22, 10.03, 8.96], [10.4, 3.47, 7.78], [6.11, 1.92, 0.41], [7.08, 5.67, 0.83], [8.9, 7.56, 8.14], [4.0, 6.32, 2.38], [2.43, 2.53, 4.96], [9.6, 1.31, 9.28], [5.77, 11.08, 5.81], [7.95, 1.59, 6.7], [9.42, 10.65, 10.83], [7.49, 10.76, 8.54], [4.48, 10.31, 3.37], [4.77, 11.26, 8.38], [8.86, 8.29, 1.14], [8.93, 2.84, 4.3], [0.63, 4.77, 9.66], [0.94, 7.26, 8.14], [8.37, 3.16, 1.28], [9.83, 5.64, 1.74], [5.25, 5.4, 6.57], [4.28, 4.07, 0.49], [4.99, 5.39, 9.69], [10.63, 10.44, 2.67], [2.23, 10.2, 8.09], [10.62, 6.39, 5.97], [9.76, 10.89, 6.76], [1.03, 0.83, 10.8], [0.86, 1.28, 7.68], [1.22, 3.97, 1.31], [3.33, 7.86, 5.05], [2.09, 11.14, 4.88], [3.87, 0.81, 11.05], [11.58, 8.39, 11.64], [6.8, 7.79, 10.35], [1.72, 4.93, 6.42], [6.78, 11.67, 3.04], [4.85, 3.95, 4.2], [3.98, 1.63, 2.37], [9.28, 7.42, 3.74], [9.79, 0.67, 1.12], [6.25, 8.35, 5.74], [1.13, 6.76, 3.18], [4.54, 8.12, 8.53], [1.31, 9.82, 2.09], [6.47, 8.19, 2.87], [8.01, 3.71, 10.17], [6.72, 1.76, 9.01], [8.32, 10.03, 4.36], [4.29, 9.06, 0.3], [6.88, 10.96, 0.05], [3.18, 3.07, 8.91], [5.19, 1.86, 6.44], [11.62, 9.13, 5.1], [11.3, 0.71, 4.78], [2.38, 6.72, 10.85], [9.91, 6.05, 10.6], [0.79, 0.88, 2.04]], "Zr": [[8.83, 4.68, 0.05], [0.62, 11.23, 3.46], [6.33, 9.85, 4.25], [8.44, 2.89, 8.31], [9.47, 11.11, 8.8]]}}, "density": {"method": "The volume that VASP's r²SCAN+rVV10 gave after the learned potential's quench.", "known_error": "It was 4% from the measured density (root mean square) in 45 oxide glasses and dense films.", "g_per_cm3": 6.38}, "thermal_conductivity": {"method": "Calculated by the harmonic theory of Allen and Feldman, in r²SCAN+rVV10 without spin, by our plane-wave PAW DFT code. That relaxed the cell's atoms again at its volume, to 0.003 eV/Å, and found its force constants by perturbation theory, at 500 eV and Γ. They were interpolated to 4×4×4 wavevectors, with the long-ranged forces of the Born charges. A mode's diffusivity sums its couplings to the others by the heat flux, and we gave that sum's delta function a Gaussian's standard deviation of 0.82 meV, which is four spacings of the lower half of the modes. The modes have Bose–Einstein statistics, and the structure is frozen at every temperature. Anharmonicity, the long free paths of sound waves, any electrons' heat and a film's interfaces are left out.", "known_error": "It usually reads low, and it failed its check on films. For about 55 bulk oxide glasses at room temperature, it gave a median 0.8 of the measured value, and 0.65 to 1.1 for eight in ten. About a quarter of those were measured as diffusivities, which we multiplied by our own heat capacities. For 19 oxide and nitride films the median was 0.8 too, but that range was 0.5 to 1.6, and it predicted the changes between one laboratory's films no better than assuming none. In–Zn and In–Ga–Zn oxides read 0.45 to 0.75, and no oxide of Hf or Zr could be checked. Other temperatures are nearly unchecked, and the cold values can be much lower still, as Si₃N₄'s was at 100 K.", "at_300_k_w_per_m_k": 0.768, "along_x_y_and_z_at_300_k_w_per_m_k": [0.719, 0.806, 0.78], "by_temperature_w_per_m_k": {"100 K": 0.453, "150 K": 0.592, "200 K": 0.678, "250 K": 0.733, "300 K": 0.768, "400 K": 0.809, "500 K": 0.83, "600 K": 0.842}}, "dielectric_response": {"method": "Perturbation theory in r²SCAN+rVV10 by our DFT code, on a shifted 2×2×2 mesh, with the ions' part from the harmonic modes at Γ. One soft mode can dominate that part in a cell.", "known_error": "These weren't themselves checked against measurements. In 356 oxide cells both constants were a median 2% above those of a method in VASP, whose static constant erred by about 25% against measured oxides. That one was 1.6 to 1.8 times too high for five of nine films with much La or Zr, and only 0.4 to 0.6 of the four highest measured constants, those of Nb₂O₅, SrTa₂O₆, LaLuO₃ and a bismuth borate.", "electronic_dielectric_constant": 4.4, "static_dielectric_constant": 28.5, "mean_born_charges_e": {"Hf": 5.11, "La": 4.1, "O": -2.68, "Zr": 4.96}}, "notes_on_the_results": {"remarks": ["2 of the 6 melts showed Bragg peaks at first, and ended amorphous only when cooled again, faster."]}, "run_times": ["r²SCAN+rVV10 relaxation, perturbation theory with a field and Allen–Feldman sums in our DFT code (101 atoms): 764 s on 16 vCPUs (AMD EPYC)."]}